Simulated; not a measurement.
{"formula": "MgNiTi2O6", "space_group": "R3", "property": "altermagnetism and spin splitting", "method": {"name": "r²SCAN+U (U = 2.4 eV on Ni and 1.4 eV on Ti)", "program": "dft", "known_error": "Its classing of a given order agreed with a second analysis for all 137 antiferromagnets in our tests, so it is as sure as the calculated order and structure."}, "notes": ["The remaining notes are on the crystal's structure and ground state.", "In our tests on oxides of divalent Mn or Ni, the gap in r²SCAN with a U was mostly too narrow, by up to 1.8 eV.", "r²SCAN+U can choose the wrong magnetic order, or give one to a crystal that really has none."], "values": {"is_altermagnet": false, "largest_spin_moment_within_a_sphere_μB": 1.69}, "structure": {"cell": {"a": 5.047, "c": 13.852}, "sites": [["Mg", "3a", 0, 0, 0], ["Ni", "3a", 0, 0, 0.2954], ["Ti", "3a", 0, 0, 0.5022], ["Ti", "3a", 0, 0, 0.7907], ["O", "9b", 0.0184, 0.6476, 0.0658], ["O", "9b", 0.0358, 0.3525, 0.559]], "relaxed_in": "r²SCAN+U (U = 2.4 eV on Ni and 1.4 eV on Ti)", "starting_structure": "a calculated one from the Materials Project"}, "ground_state": {"method": "r²SCAN+U", "program": "dft", "energy_above_hull_meV_per_atom": 0, "magnetic_order": "antiferromagnetic"}, "notes_on_the_results": {"notes": ["In the calculated order, spins are parallel out to 5.05 Å, and opposed in all of the Ni–Ni pairs at 5.46 Å and in all at 7.44 Å. The real crystal's pattern can be another.", "It isn't an altermagnet, since a translation takes one spin's atoms to the other's, which makes the two spins' bands the same at every k-point. None of the orders that were searched is one."]}}